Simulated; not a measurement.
{"material": "amorphous La₅₆Al₄₄ oxide", "family": "amorphous high-κ oxides", "design": {"base": "La", "second": "Al", "second_percent": 44, "third": null, "third_percent": 0, "fourth": null, "fourth_percent": 0, "nitrogen": 0}, "nominal_atomic_percent": {"Al": 17.6, "La": 22.4, "O": 60.0}, "method": "One cell of this glass, which learned potentials quenched from the melt and DFT then relaxed. One cell's values scatter about the glass's. Springs kept the hot anions from pairing. So fast a quench leaves more disorder than a real glass has, and the composition may really crystallise or unmix. VASP then calculated the cells in r²SCAN+rVV10 at one k-point, without spin. A cell counts as relaxed if no force is over 0.15 eV/Å. A learned potential proposes how the ions follow a strain or a field, and directions in which it slides are pinned. That can leave one cell's modulus a fifth too high. The moduli are Voigt's averages, an upper bound. Neighbours are counted within 1.32 times the cation's usual distance to its three nearest anions, and their means are over the cations. The mean bond length averages each kind of bond's median. The formation energy is from the elements' crystals and molecules, whose runs had their own cutoff and k-meshes, with no correction. The electrons' responses are plain r²SCAN's. The spectrum is of independent electrons on a finer mesh, with the empty bands raised by HSE06's shift. Tauc's line is fitted where α is 30,000 to 200,000 per cm, and no gap is given where it ends well below the cells' lowest transitions. The index is at 633 nm, from ε∞ in a finite field, with that spectrum's dispersion.", "check_against_measurements": {"summary": "Against measurements on dense films and bulk glasses of oxides and oxynitrides, this method's mean error, and its root-mean-square error in a change, were: density 1% low and 5% (45 cases); Young's modulus 18% low and 21% (29 cases); index 1% high and 3% (34 cases); dielectric constant κ 3% low and 37% (76 cases); Tauc gap 13% low and 23% (31 cases, and 1 with no value). Over amorphous materials of all sorts, they were 1% high and 2% for 50 bond lengths, and 1% high and 13% for 53 coordination numbers. No formation energy or thermal conductivity was compared.", "properties": {"density": {"bar": "met", "least_change_taken_as_resolved": "12%"}, "Young's modulus": {"bar": "missed, with an error in a change of 21% (23% among films), against a bar of 11% and 64% for predicting no change", "least_change_taken_as_resolved": "26%"}, "refractive index": {"bar": "missed, with an error in a change of 4.1% among films, against a bar of 3.5% and 19% for predicting no change", "least_change_taken_as_resolved": "7%"}, "dielectric constant κ": {"bar": "missed, with an error in a change of 37% (45% among films), against a bar of 15% and 90% for predicting no change", "least_change_taken_as_resolved": "57%"}, "Tauc gap": {"bar": "missed, with an error in a change of 23%, against a bar of 9% and 39% for predicting no change", "least_change_taken_as_resolved": "26%"}, "mean bond length": {"bar": "missed, with an error in a change of 2.7% among films, against a bar of 2% and 22% for predicting no change", "least_change_taken_as_resolved": "4%"}, "mean coordination number": {"bar": "missed, with an error in a change of 13% (15% among films), against a bar of 10% and 69% for predicting no change", "least_change_taken_as_resolved": "17%"}}}, "known_limit": "In the comparison with measurements, five of nine films with much La or Zr had a calculated κ of 1.6 to 1.8 times the measured one, though two of LaLuO₃ had a third too little. So a rise in κ that comes from adding either may not be real.", "atoms_in_the_cell": {"Al": 18, "La": 22, "O": 60}, "density_g_per_cm3": 5.214, "youngs_modulus_gpa": 94.803, "mean_coordination": 5.775, "mean_bond_length_angstrom": 2.244, "formation_energy_ev_per_atom": -3.523, "bulk_modulus_gpa": 78.428, "shear_modulus_gpa": 36.504, "failures": [], "structure_from_the_learned_potential": {"cubic_cell_side_angstrom": 11.268, "positions_angstrom": {"Al": [[5.676, 4.135, 9.937], [11.082, 3.571, 9.941], [4.938, 1.106, 10.673], [5.463, 1.484, 2.161], [7.174, 0.314, 6.525], [3.065, 1.237, 2.712], [10.447, 5.396, 0.592], [8.653, 10.961, 11.044], [10.726, 4.539, 7.288], [2.587, 9.045, 8.414], [5.619, 6.712, 0.668], [5.809, 6.34, 3.862], [4.689, 1.12, 7.414], [6.314, 9.927, 1.008], [3.529, 7.108, 4.8], [0.781, 10.63, 1.936], [10.342, 1.637, 5.984], [10.564, 1.321, 0.019]], "La": [[0.085, 8.573, 10.515], [6.341, 9.331, 8.805], [9.928, 10.515, 8.107], [7.911, 3.661, 1.27], [2.543, 3.872, 5.662], [0.77, 6.904, 2.828], [5.489, 10.086, 4.214], [0.883, 7.215, 6.495], [5.396, 5.774, 7.176], [9.405, 4.953, 4.532], [8.588, 7.721, 2.03], [8.82, 0.136, 3.131], [3.574, 9.092, 0.163], [1.791, 1.222, 8.692], [0.229, 3.124, 2.638], [0.988, 10.444, 5.095], [8.693, 6.231, 9.142], [8.073, 2.343, 8.843], [3.645, 4.529, 1.718], [2.245, 5.486, 9.636], [8.496, 8.111, 5.777], [6.378, 2.88, 4.776]], "O": [[0.477, 1.014, 1.287], [6.607, 0.24, 1.985], [2.2, 9.395, 6.774], [9.425, 8.46, 9.218], [5.426, 10.849, 6.85], [7.888, 10.008, 6.967], [2.132, 8.037, 4.365], [6.067, 2.477, 10.546], [9.904, 6.037, 6.809], [8.853, 1.257, 0.618], [6.988, 4.482, 8.81], [4.296, 4.644, 9.02], [1.145, 4.879, 7.486], [10.767, 9.988, 2.939], [1.565, 3.287, 9.822], [11.179, 5.456, 10.227], [10.672, 1.167, 4.341], [9.962, 4.958, 2.291], [1.455, 9.249, 1.08], [7.06, 7.324, 7.715], [5.211, 7.703, 4.884], [5.487, 10.722, 10.895], [8.67, 5.578, 0.141], [7.099, 0.559, 4.788], [6.334, 1.861, 7.194], [8.432, 2.963, 3.448], [9.824, 7.174, 3.954], [4.981, 9.386, 2.046], [4.065, 5.804, 3.64], [7.941, 11.229, 9.475], [6.443, 6.529, 2.256], [3.172, 6.286, 6.3], [6.998, 5.506, 4.861], [4.179, 1.051, 9.12], [8.108, 9.783, 0.917], [10.381, 10.745, 10.794], [4.773, 4.007, 5.846], [4.042, 1.401, 1.041], [4.153, 8.578, 9.033], [5.798, 5.025, 0.158], [1.519, 7.618, 8.778], [10.693, 1.75, 9.571], [5.805, 3.168, 2.395], [9.828, 3.982, 8.674], [1.902, 10.207, 9.564], [10.645, 7.19, 0.975], [10.487, 3.359, 6.046], [3.825, 6.743, 0.618], [2.106, 11.13, 3.033], [7.686, 9.203, 3.79], [10.588, 9.11, 6.251], [4.569, 1.071, 3.626], [3.173, 1.723, 6.747], [10.477, 3.31, 0.347], [1.387, 4.991, 1.418], [2.504, 2.84, 3.111], [0.763, 5.105, 4.389], [0.26, 0.685, 6.893], [8.843, 1.183, 6.843], [6.24, 8.188, 11.229]]}}, "structure_relaxed_by_dft": {"cubic_cell_side_angstrom": 11.275, "positions_angstrom": {"Al": [[5.687, 4.132, 9.936], [11.098, 3.573, 9.946], [4.943, 1.104, 10.672], [5.471, 1.482, 2.147], [7.186, 0.325, 6.532], [3.076, 1.235, 2.719], [10.465, 5.4, 0.592], [8.634, 10.986, 11.053], [10.736, 4.53, 7.29], [2.579, 9.07, 8.431], [5.629, 6.707, 0.659], [5.809, 6.342, 3.866], [4.69, 1.129, 7.408], [6.318, 9.928, 1.006], [3.528, 7.118, 4.814], [0.788, 10.629, 1.96], [10.343, 1.639, 5.989], [10.563, 1.322, 0.02]], "La": [[0.08, 8.591, 10.532], [6.329, 9.342, 8.798], [9.933, 10.531, 8.124], [7.902, 3.673, 1.269], [2.539, 3.891, 5.668], [0.746, 6.928, 2.842], [5.522, 10.092, 4.215], [0.891, 7.212, 6.526], [5.422, 5.745, 7.16], [9.41, 4.948, 4.528], [8.577, 7.727, 2.031], [8.844, 0.126, 3.123], [3.587, 9.089, 0.175], [1.797, 1.23, 8.691], [0.223, 3.12, 2.633], [0.983, 10.442, 5.113], [8.707, 6.231, 9.143], [8.084, 2.333, 8.859], [3.634, 4.545, 1.727], [2.261, 5.494, 9.658], [8.519, 8.113, 5.797], [6.383, 2.861, 4.739]], "O": [[0.442, 1.0, 1.312], [6.614, 0.232, 1.983], [2.223, 9.402, 6.78], [9.456, 8.451, 9.205], [5.434, 10.868, 6.839], [7.897, 10.022, 6.967], [2.113, 8.037, 4.395], [6.074, 2.477, 10.548], [9.92, 6.033, 6.815], [8.841, 1.286, 0.597], [7.004, 4.476, 8.813], [4.306, 4.654, 9.022], [1.148, 4.87, 7.499], [10.779, 9.964, 2.952], [1.575, 3.286, 9.842], [11.186, 5.459, 10.228], [10.668, 1.161, 4.343], [9.968, 4.975, 2.287], [1.462, 9.261, 1.083], [7.046, 7.326, 7.742], [5.214, 7.704, 4.894], [5.488, 10.726, 10.904], [8.68, 5.569, 0.119], [7.134, 0.555, 4.789], [6.345, 1.868, 7.2], [8.456, 2.962, 3.439], [9.816, 7.176, 3.956], [4.991, 9.383, 2.052], [4.055, 5.821, 3.642], [7.921, 11.242, 9.48], [6.442, 6.511, 2.255], [3.18, 6.282, 6.313], [7.014, 5.522, 4.871], [4.182, 1.049, 9.118], [8.115, 9.793, 0.916], [10.362, 10.761, 10.791], [4.782, 3.997, 5.81], [4.039, 1.398, 1.034], [4.141, 8.615, 9.072], [5.803, 5.022, 0.15], [1.53, 7.634, 8.811], [10.702, 1.754, 9.578], [5.799, 3.174, 2.389], [9.843, 3.975, 8.68], [1.853, 10.238, 9.552], [10.635, 7.201, 0.969], [10.503, 3.359, 6.037], [3.828, 6.738, 0.593], [2.114, 11.134, 3.047], [7.697, 9.201, 3.794], [10.61, 9.109, 6.265], [4.584, 1.075, 3.625], [3.166, 1.734, 6.748], [10.487, 3.312, 0.346], [1.37, 5.013, 1.405], [2.495, 2.836, 3.116], [0.76, 5.127, 4.403], [0.257, 0.685, 6.894], [8.848, 1.195, 6.856], [6.26, 8.193, 11.253]]}}, "run_times": ["melt and quench on the learned potential PET-MAD-S 1.6 (with VASP's single points, to correct its pressure), 6 runs (100 atoms): 6,415 to 9,194 s each on 4 vCPUs (AMD EPYC, Intel Xeon).", "r²SCAN+rVV10 relaxation in VASP, 6 runs (100 atoms): 487 to 689 s each on 16 vCPUs (AMD EPYC).", "r²SCAN response to a field in VASP, 4 runs (100 atoms): 2,540 to 3,140 s each on 16 vCPUs (AMD EPYC, Intel Xeon).", "r²SCAN+rVV10 force constants in VASP, 4 runs (100 atoms): 886 to 1,556 s each on 16 vCPUs (AMD EPYC).", "r²SCAN+rVV10 elastic constants in VASP, 6 runs (100 atoms): 1,343 to 2,315 s each on 16 vCPUs (AMD EPYC).", "HSE06 levels in VASP, 4 runs (100 atoms): 283 to 625 s each on 16 vCPUs (AMD EPYC, Intel Xeon).", "r²SCAN optical spectrum in VASP, 4 runs (100 atoms): 888 to 1,522 s each on 16 vCPUs (AMD EPYC)."]}